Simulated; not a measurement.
{"formula": "Zr3Pd4Bi2Sb2", "space_group": "I-42m", "property": "elastic stiffness", "method": {"name": "r²SCAN, from the stresses under strains of about 1% with the atoms relaxed, at 0 K", "program": "dft", "known_error": "In our tests of r²SCAN on semiconductors and insulators without moments, the bulk modulus was typically 6% from the measured one (167 crystals), and the shear modulus 4%, mostly too high (57)."}, "notes": ["The constants are the independent ones, in Voigt's notation, with x along a and y in the plane of a and b.", "The first three moduli are a polycrystal's, as Hill's means of Reuss's and Voigt's bounds, and they give the sound speeds and the Debye temperature. The hydrostatic bulk modulus is a single crystal's, in the limit of zero pressure. The minimum conductivity is Cahill's estimate of what vibrations alone would carry in the same solid fully disordered, at high temperature, and isn't the crystal's.", "An elastically stable crystal can still have unstable vibrations.", "The values leave out spin–orbit coupling.", "The remaining notes are on the crystal's structure and ground state.", "Without spin–orbit coupling, the gap in r²SCAN of a compound of Pb, Bi or Po can be far wider than the real one, as it is in PbTe and Bi₂Te₃."], "structure": {"cell": {"a": 6.389, "c": 12.739}, "sites": [["Zr", "2a", 0, 0, 0], ["Zr", "4d", 0, 0.5, 0.25], ["Pd", "8i", 0.2383, 0.2383, 0.1331], ["Bi", "4c", 0, 0.5, 0], ["Sb", "4e", 0, 0, 0.2604]], "relaxed_in": "r²SCAN", "starting_structure": "a calculated one from the Open Quantum Materials Database"}, "values": {"bulk_modulus_GPa": 105, "shear_modulus_GPa": 42.4, "young_modulus_GPa": 112, "poisson_ratio": 0.32, "elastically_stable": true, "elastic_constants_GPa": {"C11": 152, "C12": 84.1, "C13": 80.7, "C33": 149, "C44": 46.1, "C66": 53.3}, "density_g_per_cm3": 8.69, "hydrostatic_bulk_modulus_GPa": 105, "bulk_modulus_bounds_GPa": [105, 105], "shear_modulus_bounds_GPa": [41.8, 43.0], "universal_anisotropy_index": 0.15, "bulk_over_shear_modulus": 2.48, "young_moduli_along_x_y_z_GPa": [93.6, 93.6, 94.1], "linear_compressibilities_along_x_y_z_per_TPa": [3.08, 3.08, 3.37], "longitudinal_sound_speed_km_per_s": 4.31, "transverse_sound_speed_km_per_s": 2.21, "mean_sound_speed_km_per_s": 2.47, "debye_temperature_K": 257, "minimum_lattice_thermal_conductivity_W_per_m_K": 0.59}, "ground_state": {"method": "r²SCAN", "program": "dft", "energy_above_hull_meV_per_atom": 0, "magnetic_order": "none"}, "run_times": {"this_property": ["r²SCAN relaxation in a fixed cell for the elastic constants, 5 runs (11 atoms, 200 k-points): from 13 s (1 step) to 52 s (4 steps) on 16 vCPUs (AMD EPYC), summing to 3.0 min."]}}